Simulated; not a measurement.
{"formula": "AgIn3P2Te2", "space_group": "P-4m2", "property": "relaxed structure and formation energy", "method": {"name": "r²SCAN+rVV10", "program": "dft", "known_error": "On compounds with a large volume per atom in our tests, it missed measured formation enthalpies by 0.06 eV per atom and volumes by 1.7% on average. Its competing phases and elements may have used one too. Put on one zero, their energies agreed within 0.13 meV per atom in nine of ten, but about one magnetic run in fifty ended in another state."}, "notes": ["A learned potential took the relaxation's first steps, and DFT finished it. No distortion of lower symmetry was looked for, except any that an order of spins or orbitals brings, so the crystal may be unstable against one.", "The values with spin–orbit coupling rest on a further run, with no atom moved. All the others leave it out.", "The hull is built from a list of measured and predicted phases of these elements, in the same method. Most of those were relaxed by a learned potential and then loosely by DFT, which in a few left the potential's cell as it was.", "In our tests the cohesive energies of 22 transition metals missed by 0.4 eV per atom on average, and a compound carries its elements' errors in proportion.", "A label such as In1 counts that element's sites, in the structure's order.", "The formation energy is relative to fcc Ag, fcc In, black P (measured enthalpies usually start from red P or else from white P, which lies higher) and trigonal Te.", "Our list of phases has no other structure of this formula, so none was compared.", "Its two gaps alone don't show whether spin–orbit coupling has inverted the bands.", "r²SCAN+rVV10 puts Cu's and Ag's filled d levels too high, so such a compound's gap is typically 0.6 to 1.1 eV too narrow, and can close.", "With spin–orbit coupling a gap in r²SCAN+rVV10 is usually too narrow, unless the bands are inverted, so it needn't be nearer the real one than the gap without."], "caution": "Some of these results are doubtful; see the notes after them.", "values": {"formation_energy_eV_per_atom": -0.314, "energy_above_hull_meV_per_atom": 25, "cohesive_energy_eV_per_atom": 3.22, "band_gap_eV": 0.33, "gap_is_direct": true, "least_direct_gap_eV": 0.33, "density_g_per_cm3": 5.47, "volume_Å3_per_atom": 29.2, "magnetic_order": "none", "formation_energy_with_spin_orbit_eV_per_atom": -0.312, "band_gap_with_spin_orbit_eV": 0.21, "least_direct_gap_with_spin_orbit_eV": 0.21, "dimensions_of_bonding": 3, "is_polar": false, "nearest_neighbours_Å": {"In–P": 2.57, "Ag–Te": 2.75}, "neighbours": {"Ag": "4 Te at 2.75 Å [AgTe₄ tetrahedron, angles 103 to 113°]", "In1": "4 P at 2.58 Å [InP₄ tetrahedron]", "In2": "2 P at 2.57 Å and 2 Te at 2.78 Å [InP₂Te₂ tetrahedron, angles 101 to 113°]", "P": "4 In (2 at 2.57 and 2 at 2.58 Å)", "Te": "2 Ag at 2.75 Å and 2 In at 2.78 Å"}, "lowest_mixture_of_other_formulas": [{"formula": "InP", "space_group": "F-43m", "share_of_atoms": 0.5, "formation_energy_eV_per_atom": -0.353, "structure_is_from": "the Materials Project"}, {"formula": "AgInTe2", "space_group": "I-42d", "share_of_atoms": 0.5, "formation_energy_eV_per_atom": -0.325, "structure_is_from": "the Materials Project"}], "energy_above_that_mixture_meV_per_atom": 25}, "structure": {"cell": {"a": 4.301, "c": 12.629}, "sites": [["Ag", "1a", 0, 0, 0], ["In", "1d", 0, 0, 0.5], ["In", "2f", 0.5, 0.5, 0.2755], ["P", "2g", 0, 0.5, 0.3877], ["Te", "2g", 0, 0.5, 0.8642]], "relaxed_in": "r²SCAN+rVV10", "before_relaxation": {"source": "a calculated one, made by putting other elements into a structure from the Materials Project or the Crystallography Open Database and relaxing it with the learned potential PET-OMat", "space_group": "P-4m2", "cell": {"a": 4.364, "c": 12.803}, "sites": [["Ag", "1a", 0, 0, 0], ["In", "1d", 0, 0, 0.5], ["In", "2f", 0.5, 0.5, 0.2759], ["P", "2g", 0, 0.5, 0.3876], ["Te", "2g", 0, 0.5, 0.8647]]}}, "notes_on_the_results": {"notes": ["With a gap as narrow as this crystal's, r²SCAN+rVV10 can put the wrong valley lowest, as it does in Ge.", "Through its 4 Te, Ag shares corners with 4 Ag (Ag–Te–Ag 103°) and 8 In. Through its 4 P, In1 shares corners with 12 In (In–P–In 108 to 113°). Through its 2 P and 2 Te, In2 shares corners with 4 Ag and 8 In (In–P/Te–In 101 to 113°).", "No moments survive from a start with parallel spins.", "The band gap is direct, at Γ."]}, "run_times": {"relaxation_and_ground_state": ["The learned potential PET-MAD, first guess at the structure, which DFT may not use (8 atoms): 10 s on 4 vCPUs (Intel Xeon).", "r²SCAN+rVV10 single point, 5 runs (8 atoms): from 7 s (50 k-points, light settings) to 14 s (36 k-points, spin-polarised) on 4 vCPUs (AMD EPYC), summing to 56 s.", "r²SCAN+rVV10 relaxation (8 atoms, 100 k-points, 6 steps): 20 s on 4 vCPUs (AMD EPYC).", "r²SCAN+rVV10 single point with band energies (8 atoms, 100 k-points, bands at 78 k-points): 9 s on 16 vCPUs (AMD EPYC).", "r²SCAN+rVV10 single point with band energies, 2 runs (8 atoms, 100 k-points): 7 s (bands at 13 k-points) and 12 s (bands at 3 k-points) on 4 vCPUs (AMD EPYC).", "r²SCAN+rVV10+SOC single point with band energies, 2 runs (8 atoms, 50 k-points): 13 s (bands at 10 k-points) and 14 s (with a search for the band edges over many further k-points) on 16 vCPUs (AMD EPYC).", "Together these used 17 vCPU-minutes."]}}